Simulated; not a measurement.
{"formula": "CuGeON", "space_group": "Pmc2_1", "property": "electric field gradients and quadrupole couplings", "method": {"name": "r²SCAN", "program": "dft", "known_error": "In our tests on 74 crystals, 83 quadrupole couplings of various elements lay typically 10% from the measured ones, and within 25% four times in five, though small ones can be far off."}, "notes": ["The gradients are for atoms at rest. Vzz is the tensor's principal value of largest size. A coupling is the size of eQVzz/h, for the isotope's tabulated quadrupole moment Q (Stone, IAEA, INDC(NDS)-0833, 2021).", "The remaining notes are on the crystal's structure and ground state.", "r²SCAN puts Cu's and Ag's filled d levels too high, so such a compound's gap is typically 0.6 to 1.1 eV too narrow, and can close."], "structure": {"cell": {"a": 3.066, "b": 6.745, "c": 5.1}, "sites": [["Cu", "2a", 0, 0.0112, 0], ["Ge", "2b", 0.5, 0.3512, 0.3187], ["O", "2b", 0.5, 0.4207, 0.6531], ["N", "2a", 0, 0.2054, 0.2626]], "relaxed_in": "r²SCAN", "starting_structure": "a calculated one from the Open Quantum Materials Database"}, "values": {"sites": {"Cu": {"Vzz_1e21_V_per_m2": -10.9, "asymmetry": 0.54, "Vzz_axis": "towards a neighbouring N", "isotope": "63Cu", "quadrupole_coupling_size_MHz": 57.9, "highest_NQR_line_MHz": 30.3}, "Ge": {"Vzz_1e21_V_per_m2": -5.2, "asymmetry": 0.7, "isotope": "73Ge", "quadrupole_coupling_size_MHz": 24.6, "highest_NQR_line_MHz": 3.94}, "O": {"Vzz_1e21_V_per_m2": 12.1, "asymmetry": 0.56, "isotope": "17O", "quadrupole_coupling_size_MHz": 7.5, "highest_NQR_line_MHz": 2.13}, "N": {"Vzz_1e21_V_per_m2": -4.39, "asymmetry": 0.62, "isotope": "14N", "quadrupole_coupling_size_MHz": 2.17, "highest_NQR_line_MHz": 1.96}}}, "ground_state": {"method": "r²SCAN", "program": "dft", "energy_above_hull_meV_per_atom": 102, "magnetic_order": "none"}, "notes_on_the_results": {"notes": ["By Löwdin's projections, Cu's d orbitals hold 9.70 electrons, and dxy + dx²−y² − (dxz + dyz)/2 − dz² is +0.25, with z along the axis of Vzz. These counts move charge from anions to cations, so they compare only between sites with like neighbours, and to about 0.03 electron. A positive imbalance makes Vzz more positive, but uneven p orbitals, which aren't counted, often outweigh it."]}, "run_times": {"this_property": ["r²SCAN single point with electric field gradients (8 atoms, 360 k-points): 17 s on 4 vCPUs (AMD EPYC).", "r²SCAN single point (8 atoms, 360 k-points): 18 s on 4 vCPUs (AMD EPYC).", "Together these used 2.3 vCPU-minutes."]}}